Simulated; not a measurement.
{"material": "amorphous Nb₀.₆Ta₀.₄O₂.₅ on Ge", "family": "amorphous insulators on silicon, germanium and other cubic channels", "design": {"channel": "Ge", "host": "Nb", "guest": "Ta", "share": 0.4, "nitrogen": 0}, "what": "one periodic stack of amorphous Nb₀.₆Ta₀.₄O₂.₅ and Ge(001), with two interfaces", "formula": "Nb20Ta14Ge88O101", "method": "A stack is periodic, with two abrupt interfaces on Ge(001), and has no native oxide, interlayer, hydrogen or fixed charge. The insulator has just enough extra anions to take the electrons of the faces' cut bonds. The insulator was melted and quenched between the faces by the learned potential PET-MAD, with every mass set to 25 u, under restraints that keep the channel whole, its back bonds free of anions, the anions apart and the film unpolarised. Then r²SCAN relaxed it for up to about eight steps at one k-point, with the channel's inner planes held, and lined up the two sides by the potentials at their atoms. The insulator's edges are medians over 6 cells of the glass alone, which PET-MAD quenched and r²SCAN relaxed. They are from PBE0 with 1/ε∞ of exact exchange, in one snapshot of PET-MAD's zero-point and 300 K vibrations. The channel's edges are HSE06's at r²SCAN's lattice, with the valence edge raised as spin–orbit coupling raises r²SCAN's. The code is our DFT code, but for the channel's lattice and spin–orbit shift and the glass's ε∞, which are VASP's.", "check_against_measurements": {"summary": "This method failed its check, against internal photoemission from one group on 12 channels and photoemission from seven groups on silicon. Between channels, a change in the insulator's conduction edge over the channel's valence edge was 0.68 eV off (root mean square), where 0.5 was allowed and predicting no change gives 0.70. A change of insulator was 0.69 eV off for electrons, against 0.64, and 0.87 for holes, against 0.92. Without silica, both were about twice as far off as predicting no change. Against internal photoemission, the conduction edges of insulators other than silica lay 0.5 eV too low on silicon, on average, and 0.5 eV too high on germanium. Barriers for holes were 0.7 eV too high on average, and Al₂O₃'s and HfO₂'s on silicon 0.9 to 2.3 eV too high. Nine of the alloy channels weren't compared, SiGe among them. The channel's gap, which the barrier for electrons subtracts, is unchecked, as are the density, the permittivity and the bonds.", "properties": {}}, "caveats": ["The potential feels no long-range field, and it sets where the ions near the interface end up, and so the interface's dipole. Melting eight pairs again in r²SCAN moved their mean barriers by up to 0.7 eV, and the standard errors leave that out.", "A stack has a gap if r²SCAN gives it over 0.3 eV at its one k-point. The others are averaged in, and the mean is unsound if they are the majority.", "By our own rule, a cell is partly crystallised if its cations' strongest Bragg peak is over half a perfect crystal's. Glassy ones have 0.15 to 0.4 of it, and some lie between.", "The hybrid's gaps of these glasses can miss those of real films by about 2 eV either way. Silica's is 9.9 eV against a measured 8.9 (Afanas'ev and Stesmans, 2000)."], "this_stack": {"electron_barrier_ev": 1.151, "hole_barrier_ev": 3.286, "r2scan_gap_at_one_k_point_ev": 0.518}, "mean_of_all_stacks": {"electron_barrier_ev": 1.093, "hole_barrier_ev": 3.344, "percent_with_a_gap": 100.0}, "partly_crystallised": false, "strongest_bragg_peak_of_the_cations": 0.258, "mean_atom_of_the_channel_faces": {"bonds_to_insulator_anions": 1.938, "bonds_to_insulator_cations": 0.0, "bonds_along_the_face": 0.0, "share_with_under_four_bonds": 0.062}, "largest_force_left_ev_angstrom": 0.865, "quench_ps": 14.1, "structure_from_learned_potential": {"lattice_angstrom": [[11.361, 0.0, 0.0], [0.0, 11.361, 0.0], [0.0, 0.0, 35.311]], "sites_fractional": [["Ge", 0.9744, 0.9748, 0.4023], ["Ge", 0.2778, 0.273, 0.4007], ["Ge", 0.018, 0.5329, 0.4], ["Ge", 0.2378, 0.742, 0.416], ["Ge", 0.5086, 0.0123, 0.4058], ["Ge", 0.7163, 0.2281, 0.4082], ["Ge", 0.4688, 0.4961, 0.4015], ["Ge", 0.7627, 0.7724, 0.4027], ["Ge", 0.1254, 0.3795, 0.3633], ["Ge", 0.3821, 0.1264, 0.3616], ["Ge", 0.1302, 0.8701, 0.3654], ["Ge", 0.3599, 0.639, 0.3628], ["Ge", 0.6212, 0.3794, 0.3657], ["Ge", 0.8664, 0.1268, 0.3654], ["Ge", 0.6226, 0.8824, 0.3624], ["Ge", 0.8744, 0.636, 0.3607], ["Ge", 0.9977, 0.25, 0.3247], ["Ge", 0.2492, 0.0009, 0.324], ["Ge", 0.0039, 0.7555, 0.3217], ["Ge", 0.2497, 0.5016, 0.322], ["Ge", 0.5036, 0.2541, 0.3222], ["Ge", 0.7505, 0.002, 0.3222], ["Ge", 0.4999, 0.7507, 0.3235], ["Ge", 0.7501, 0.5001, 0.324], ["Ge", 0.125, 0.125, 0.2815], ["Ge", 0.375, 0.375, 0.2815], ["Ge", 0.125, 0.625, 0.2815], ["Ge", 0.375, 0.875, 0.2815], ["Ge", 0.625, 0.125, 0.2815], ["Ge", 0.875, 0.375, 0.2815], ["Ge", 0.625, 0.625, 0.2815], ["Ge", 0.875, 0.875, 0.2815], ["Ge", 0.0, 0.0, 0.2413], ["Ge", 0.25, 0.25, 0.2413], ["Ge", 0.0, 0.5, 0.2413], ["Ge", 0.25, 0.75, 0.2413], ["Ge", 0.5, 0.0, 0.2413], ["Ge", 0.75, 0.25, 0.2413], ["Ge", 0.5, 0.5, 0.2413], ["Ge", 0.75, 0.75, 0.2413], ["Ge", 0.125, 0.375, 0.2011], ["Ge", 0.375, 0.125, 0.2011], ["Ge", 0.125, 0.875, 0.2011], ["Ge", 0.375, 0.625, 0.2011], ["Ge", 0.625, 0.375, 0.2011], ["Ge", 0.875, 0.125, 0.2011], ["Ge", 0.625, 0.875, 0.2011], ["Ge", 0.875, 0.625, 0.2011], ["Ge", 0.0, 0.25, 0.1609], ["Ge", 0.25, 0.0, 0.1609], ["Ge", 0.0, 0.75, 0.1609], ["Ge", 0.25, 0.5, 0.1609], ["Ge", 0.5, 0.25, 0.1609], ["Ge", 0.75, 0.0, 0.1609], ["Ge", 0.5, 0.75, 0.1609], ["Ge", 0.75, 0.5, 0.1609], ["Ge", 0.125, 0.125, 0.1206], ["Ge", 0.375, 0.375, 0.1206], ["Ge", 0.125, 0.625, 0.1206], ["Ge", 0.375, 0.875, 0.1206], ["Ge", 0.625, 0.125, 0.1206], ["Ge", 0.875, 0.375, 0.1206], ["Ge", 0.625, 0.625, 0.1206], ["Ge", 0.875, 0.875, 0.1206], ["Ge", 0.9956, 0.0081, 0.0804], ["Ge", 0.2475, 0.2538, 0.0785], ["Ge", 0.996, 0.5042, 0.0813], ["Ge", 0.2482, 0.7526, 0.0843], ["Ge", 0.4989, 0.0061, 0.08], ["Ge", 0.7493, 0.2526, 0.0794], ["Ge", 0.4991, 0.502, 0.0791], ["Ge", 0.7466, 0.7536, 0.0799], ["Ge", 0.1193, 0.3855, 0.0405], ["Ge", 0.3796, 0.1346, 0.0384], ["Ge", 0.1292, 0.8807, 0.0471], ["Ge", 0.3752, 0.6417, 0.044], ["Ge", 0.6276, 0.3805, 0.0386], ["Ge", 0.8766, 0.1326, 0.0378], ["Ge", 0.6327, 0.8889, 0.0402], ["Ge", 0.8728, 0.6294, 0.0415], ["Ge", 0.9797, 0.2824, 0.9989], ["Ge", 0.2746, 0.9741, 0.007], ["Ge", 0.0032, 0.7637, 0.008], ["Ge", 0.2455, 0.5233, 0.0053], ["Ge", 0.5276, 0.2357, 0.9982], ["Ge", 0.7408, 0.0241, 0.9957], ["Ge", 0.4862, 0.7789, 0.0052], ["Ge", 0.7708, 0.4908, 0.999], ["O", 0.2211, 0.3385, 0.6389], ["O", 0.3763, 0.3809, 0.4181], ["O", 0.4681, 0.9348, 0.5977], ["O", 0.7838, 0.7729, 0.9174], ["O", 0.0249, 0.038, 0.4449], ["O", 0.4857, 0.9479, 0.6794], ["Nb", 0.2644, 0.4952, 0.7549], ["O", 0.5175, 0.9028, 0.7469], ["O", 0.552, 0.5434, 0.8154], ["O", 0.2762, 0.2294, 0.9656], ["O", 0.2386, 0.1115, 0.8901], ["O", 0.0362, 0.2315, 0.9557], ["O", 0.6135, 0.1213, 0.4234], ["O", 0.4931, 0.2877, 0.9525], ["O", 0.7448, 0.06, 0.7734], ["O", 0.3409, 0.2995, 0.7058], ["O", 0.6993, 0.5358, 0.6632], ["O", 0.068, 0.2482, 0.8618], ["O", 0.5077, 0.564, 0.4446], ["Ta", 0.23, 0.3153, 0.8515], ["O", 0.9988, 0.2901, 0.4816], ["Ta", 0.2499, 0.0251, 0.839], ["O", 0.033, 0.7884, 0.9174], ["O", 0.9177, 0.6786, 0.7358], ["O", 0.7723, 0.2897, 0.4507], ["O", 0.2616, 0.6275, 0.7839], ["O", 0.779, 0.3195, 0.8198], ["O", 0.2196, 0.786, 0.8442], ["O", 0.4466, 0.4888, 0.916], ["O", 0.4492, 0.1334, 0.7475], ["Nb", 0.975, 0.1158, 0.8666], ["O", 0.2404, 0.3449, 0.9049], ["Nb", 0.5953, 0.6937, 0.7983], ["O", 0.3742, 0.9447, 0.8649], ["Ta", 0.7166, 0.6635, 0.6252], ["Nb", 0.1942, 0.6313, 0.8358], ["O", 0.0103, 0.0367, 0.9147], ["Nb", 0.3841, 0.9744, 0.6385], ["O", 0.6361, 0.5826, 0.8829], ["O", 0.9265, 0.8621, 0.9789], ["Ta", 0.8679, 0.3968, 0.4792], ["Nb", 0.1868, 0.481, 0.6173], ["O", 0.6318, 0.2777, 0.7691], ["O", 0.6746, 0.7721, 0.6708], ["Ta", 0.2659, 0.7257, 0.6802], ["O", 0.6592, 0.094, 0.8467], ["Ta", 0.1528, 0.6765, 0.9278], ["O", 0.5822, 0.328, 0.697], ["Nb", 0.3971, 0.7811, 0.8716], ["O", 0.8904, 0.8725, 0.7959], ["O", 0.8932, 0.4625, 0.7044], ["O", 0.3164, 0.4939, 0.5808], ["Nb", 0.5743, 0.849, 0.5577], ["O", 0.2909, 0.5729, 0.7113], ["O", 0.6275, 0.125, 0.9852], ["O", 0.2275, 0.2127, 0.4435], ["Ta", 0.914, 0.4868, 0.5574], ["O", 0.9463, 0.5405, 0.5105], ["O", 0.4421, 0.7071, 0.6762], ["O", 0.3042, 0.8322, 0.7221], ["O", 0.8793, 0.1224, 0.8226], ["O", 0.8524, 0.9528, 0.8706], ["Nb", 0.0996, 0.159, 0.4737], ["O", 0.4203, 0.7418, 0.5591], ["Nb", 0.766, 0.9703, 0.8228], ["O", 0.5314, 0.7788, 0.899], ["Ta", 0.493, 0.2877, 0.7403], ["Nb", 0.7378, 0.3848, 0.681], ["O", 0.1088, 0.4379, 0.742], ["O", 0.8698, 0.8726, 0.4204], ["O", 0.0623, 0.4672, 0.5811], ["Ta", 0.2456, 0.209, 0.677], ["O", 0.7825, 0.3127, 0.6411], ["O", 0.2714, 0.0659, 0.7045], ["Ta", 0.9007, 0.8998, 0.9247], ["O", 0.2342, 0.5279, 0.9541], ["O", 0.2958, 0.9733, 0.7889], ["O", 0.5572, 0.7068, 0.9684], ["O", 0.8449, 0.2074, 0.8934], ["Nb", 0.1705, 0.1455, 0.9376], ["O", 0.9665, 0.262, 0.7714], ["Nb", 0.9704, 0.6172, 0.6846], ["O", 0.3253, 0.1301, 0.6353], ["O", 0.1464, 0.1084, 0.5167], ["O", 0.4637, 0.7632, 0.8202], ["O", 0.5732, 0.5938, 0.603], ["O", 0.5077, 0.5369, 0.5217], ["O", 0.3685, 0.4212, 0.9979], ["O", 0.0832, 0.2336, 0.6946], ["O", 0.0597, 0.5115, 0.6562], ["Nb", 0.7207, 0.2396, 0.8617], ["O", 0.1017, 0.7178, 0.6916], ["Nb", 0.6196, 0.6164, 0.481], ["O", 0.8791, 0.6869, 0.6493], ["O", 0.8478, 0.3552, 0.5364], ["Nb", 0.503, 0.4771, 0.8641], ["O", 0.7046, 0.7047, 0.4433], ["O", 0.4335, 0.926, 0.4354], ["O", 0.2485, 0.6238, 0.6368], ["Nb", 0.6566, 0.6739, 0.9252], ["O", 0.7673, 0.649, 0.8027], ["O", 0.2894, 0.7553, 0.9176], ["O", 0.0342, 0.6488, 0.8129], ["O", 0.2674, 0.862, 0.6459], ["O", 0.358, 0.6054, 0.8585], ["O", 0.7308, 0.5553, 0.956], ["Nb", 0.9906, 0.331, 0.7254], ["Nb", 0.3705, 0.9761, 0.742], ["O", 0.1926, 0.4405, 0.8203], ["O", 0.2682, 0.1815, 0.8209], ["Ta", 0.4502, 0.5862, 0.5671], ["Ta", 0.9076, 0.7132, 0.7868], ["O", 0.3961, 0.3604, 0.8498], ["O", 0.7267, 0.4996, 0.488], ["O", 0.124, 0.6262, 0.4204], ["O", 0.8162, 0.2686, 0.7221], ["O", 0.1025, 0.6743, 0.9817], ["O", 0.5846, 0.6889, 0.7455], ["O", 0.7837, 0.997, 0.9487], ["O", 0.9293, 0.4754, 0.4366], ["O", 0.6898, 0.8012, 0.595], ["O", 0.6101, 0.3477, 0.8781], ["O", 0.6079, 0.9774, 0.5356], ["Ta", 0.5491, 0.7947, 0.7024], ["Ta", 0.3558, 0.3832, 0.9449], ["O", 0.8111, 0.581, 0.5868], ["O", 0.1872, 0.0094, 0.9667], ["O", 0.4019, 0.4054, 0.7664], ["O", 0.6208, 0.7382, 0.5175], ["O", 0.0882, 0.0071, 0.8411], ["O", 0.3779, 0.8759, 0.9865], ["Nb", 0.792, 0.216, 0.7754], ["O", 0.6678, 0.8456, 0.8194], ["O", 0.8734, 0.3845, 0.983], ["O", 0.1253, 0.5835, 0.8848]]}, "structure_after_r2scan": {"lattice_angstrom": [[11.361, 0.0, 0.0], [0.0, 11.361, 0.0], [0.0, 0.0, 35.311]], "sites_fractional": [["Ge", 0.9781, 0.9671, 0.4012], ["Ge", 0.2772, 0.2682, 0.3994], ["Ge", 0.0188, 0.5233, 0.3998], ["Ge", 0.2338, 0.7338, 0.4222], ["Ge", 0.5048, 0.0044, 0.4033], ["Ge", 0.7166, 0.2156, 0.4053], ["Ge", 0.4668, 0.4919, 0.3996], ["Ge", 0.7654, 0.7651, 0.4011], ["Ge", 0.126, 0.3753, 0.3619], ["Ge", 0.3796, 0.1228, 0.3601], ["Ge", 0.1371, 0.8609, 0.3656], ["Ge", 0.3552, 0.642, 0.3636], ["Ge", 0.623, 0.3753, 0.3652], ["Ge", 0.8698, 0.12, 0.3637], ["Ge", 0.6226, 0.8745, 0.3615], ["Ge", 0.8768, 0.6288, 0.3601], ["Ge", 0.9974, 0.2479, 0.3235], ["Ge", 0.2462, 0.9974, 0.3233], ["Ge", 0.0046, 0.7546, 0.3222], ["Ge", 0.2511, 0.5023, 0.3223], ["Ge", 0.5023, 0.2524, 0.3222], ["Ge", 0.7485, 0.998, 0.322], ["Ge", 0.4968, 0.7467, 0.3229], ["Ge", 0.7492, 0.498, 0.3232], ["Ge", 0.125, 0.125, 0.2815], ["Ge", 0.375, 0.375, 0.2815], ["Ge", 0.125, 0.625, 0.2815], ["Ge", 0.375, 0.875, 0.2815], ["Ge", 0.625, 0.125, 0.2815], ["Ge", 0.875, 0.375, 0.2815], ["Ge", 0.625, 0.625, 0.2815], ["Ge", 0.875, 0.875, 0.2815], ["Ge", 0.0, 0.0, 0.2413], ["Ge", 0.25, 0.25, 0.2413], ["Ge", 0.0, 0.5, 0.2413], ["Ge", 0.25, 0.75, 0.2413], ["Ge", 0.5, 0.0, 0.2413], ["Ge", 0.75, 0.25, 0.2413], ["Ge", 0.5, 0.5, 0.2413], ["Ge", 0.75, 0.75, 0.2413], ["Ge", 0.125, 0.375, 0.2011], ["Ge", 0.375, 0.125, 0.2011], ["Ge", 0.125, 0.875, 0.2011], ["Ge", 0.375, 0.625, 0.2011], ["Ge", 0.625, 0.375, 0.2011], ["Ge", 0.875, 0.125, 0.2011], ["Ge", 0.625, 0.875, 0.2011], ["Ge", 0.875, 0.625, 0.2011], ["Ge", 0.0, 0.25, 0.1609], ["Ge", 0.25, 0.0, 0.1609], ["Ge", 0.0, 0.75, 0.1609], ["Ge", 0.25, 0.5, 0.1609], ["Ge", 0.5, 0.25, 0.1609], ["Ge", 0.75, 0.0, 0.1609], ["Ge", 0.5, 0.75, 0.1609], ["Ge", 0.75, 0.5, 0.1609], ["Ge", 0.125, 0.125, 0.1206], ["Ge", 0.375, 0.375, 0.1206], ["Ge", 0.125, 0.625, 0.1206], ["Ge", 0.375, 0.875, 0.1206], ["Ge", 0.625, 0.125, 0.1206], ["Ge", 0.875, 0.375, 0.1206], ["Ge", 0.625, 0.625, 0.1206], ["Ge", 0.875, 0.875, 0.1206], ["Ge", 0.0003, 0.0029, 0.0799], ["Ge", 0.2503, 0.2495, 0.0784], ["Ge", 0.0004, 0.4974, 0.0816], ["Ge", 0.2473, 0.7555, 0.0826], ["Ge", 0.501, 0.9994, 0.0795], ["Ge", 0.7517, 0.248, 0.0799], ["Ge", 0.4984, 0.5015, 0.0793], ["Ge", 0.7489, 0.749, 0.0801], ["Ge", 0.1215, 0.3772, 0.0392], ["Ge", 0.3765, 0.1234, 0.0375], ["Ge", 0.1298, 0.8807, 0.0415], ["Ge", 0.372, 0.6383, 0.0425], ["Ge", 0.6256, 0.3732, 0.0398], ["Ge", 0.8757, 0.122, 0.0378], ["Ge", 0.6287, 0.8747, 0.0386], ["Ge", 0.8738, 0.6193, 0.0424], ["Ge", 0.9785, 0.2706, 0.9995], ["Ge", 0.274, 0.975, 0.9985], ["Ge", 0.0069, 0.7442, 0.0079], ["Ge", 0.2443, 0.5163, 0.0046], ["Ge", 0.5317, 0.2216, 0.0011], ["Ge", 0.7391, 0.0091, 0.9967], ["Ge", 0.481, 0.7701, 0.0011], ["Ge", 0.7727, 0.4763, 0.0016], ["O", 0.2323, 0.3122, 0.6363], ["O", 0.3741, 0.3778, 0.416], ["O", 0.4719, 0.905, 0.5962], ["O", 0.7609, 0.7441, 0.9151], ["O", 0.0309, 0.0254, 0.4442], ["O", 0.4918, 0.9191, 0.6765], ["Nb", 0.2852, 0.4415, 0.7413], ["O", 0.5248, 0.8635, 0.7448], ["O", 0.5545, 0.5307, 0.8158], ["O", 0.2601, 0.2386, 0.9695], ["O", 0.2706, 0.1041, 0.8804], ["O", 0.0333, 0.2104, 0.9565], ["O", 0.6113, 0.112, 0.42], ["O", 0.493, 0.2698, 0.955], ["O", 0.7696, 0.0167, 0.7674], ["O", 0.3387, 0.2695, 0.7049], ["O", 0.7127, 0.4996, 0.6613], ["O", 0.0777, 0.1969, 0.878], ["O", 0.5034, 0.5601, 0.443], ["Ta", 0.2543, 0.2661, 0.8514], ["O", 0.0056, 0.2739, 0.4815], ["Ta", 0.2511, 0.0007, 0.8353], ["O", 0.014, 0.75, 0.9159], ["O", 0.9259, 0.6391, 0.7311], ["O", 0.7785, 0.2649, 0.4485], ["O", 0.2465, 0.5374, 0.7802], ["O", 0.7917, 0.2855, 0.8124], ["O", 0.2079, 0.7185, 0.836], ["O", 0.4528, 0.468, 0.9146], ["O", 0.4556, 0.0957, 0.7414], ["Nb", 0.9687, 0.0765, 0.8693], ["O", 0.255, 0.3117, 0.906], ["Nb", 0.5796, 0.6745, 0.7908], ["O", 0.3604, 0.8984, 0.8591], ["Ta", 0.721, 0.6318, 0.6235], ["Nb", 0.1708, 0.5618, 0.8322], ["O", 0.9921, 0.9955, 0.9156], ["Nb", 0.3871, 0.947, 0.6366], ["O", 0.6525, 0.5264, 0.884], ["O", 0.9175, 0.8284, 0.9777], ["Ta", 0.8696, 0.3733, 0.4768], ["Nb", 0.191, 0.4448, 0.6103], ["O", 0.6459, 0.2284, 0.7625], ["O", 0.6701, 0.7327, 0.6695], ["Ta", 0.2709, 0.6942, 0.6712], ["O", 0.6612, 0.0637, 0.8376], ["Ta", 0.1413, 0.6455, 0.9252], ["O", 0.5923, 0.2842, 0.6897], ["Nb", 0.3736, 0.7323, 0.8626], ["O", 0.8923, 0.8274, 0.7948], ["O", 0.9093, 0.4202, 0.6986], ["O", 0.3225, 0.4613, 0.5752], ["Nb", 0.5808, 0.8215, 0.557], ["O", 0.3046, 0.5436, 0.7035], ["O", 0.6329, 0.116, 0.9857], ["O", 0.2325, 0.2036, 0.4422], ["Ta", 0.9143, 0.449, 0.5566], ["O", 0.9451, 0.5133, 0.5112], ["O", 0.4435, 0.6759, 0.6633], ["O", 0.3272, 0.7933, 0.7148], ["O", 0.886, 0.0868, 0.8212], ["O", 0.8434, 0.9178, 0.8682], ["Nb", 0.1085, 0.1446, 0.473], ["O", 0.4296, 0.711, 0.5568], ["Nb", 0.7711, 0.9331, 0.8187], ["O", 0.5135, 0.7029, 0.8866], ["Ta", 0.51, 0.2483, 0.7343], ["Nb", 0.7498, 0.3459, 0.6756], ["O", 0.1273, 0.3806, 0.7316], ["O", 0.8702, 0.8674, 0.4183], ["O", 0.0688, 0.4139, 0.5748], ["Ta", 0.2532, 0.1757, 0.6724], ["O", 0.7984, 0.2841, 0.6344], ["O", 0.2844, 0.0292, 0.6972], ["Ta", 0.8836, 0.863, 0.9251], ["O", 0.2327, 0.507, 0.9531], ["O", 0.2975, 0.9424, 0.7836], ["O", 0.5362, 0.6981, 0.9611], ["O", 0.8343, 0.174, 0.8895], ["Nb", 0.172, 0.1647, 0.9313], ["O", 0.982, 0.2105, 0.7638], ["Nb", 0.9758, 0.5826, 0.6795], ["O", 0.3354, 0.1047, 0.6302], ["O", 0.1599, 0.0915, 0.5151], ["O", 0.4401, 0.73, 0.8104], ["O", 0.5795, 0.5599, 0.6012], ["O", 0.5207, 0.5113, 0.5191], ["O", 0.3781, 0.4229, 0.9983], ["O", 0.0869, 0.1841, 0.6846], ["O", 0.0599, 0.484, 0.6466], ["Nb", 0.721, 0.2086, 0.8537], ["O", 0.1095, 0.6792, 0.6864], ["Nb", 0.624, 0.6002, 0.4778], ["O", 0.882, 0.6627, 0.6471], ["O", 0.8373, 0.3281, 0.5328], ["Nb", 0.5046, 0.4575, 0.8625], ["O", 0.707, 0.6942, 0.4409], ["O", 0.4253, 0.9215, 0.4329], ["O", 0.2457, 0.594, 0.6287], ["Nb", 0.6416, 0.6362, 0.9231], ["O", 0.7536, 0.6199, 0.7911], ["O", 0.2731, 0.7246, 0.9109], ["O", 0.0161, 0.5878, 0.8102], ["O", 0.2651, 0.8365, 0.6407], ["O", 0.3494, 0.5537, 0.8534], ["O", 0.7166, 0.5396, 0.96], ["Nb", 0.0011, 0.2827, 0.7175], ["Nb", 0.3793, 0.9408, 0.7384], ["O", 0.1631, 0.3814, 0.8298], ["O", 0.26, 0.1529, 0.8113], ["Ta", 0.4586, 0.555, 0.5641], ["Ta", 0.9026, 0.6694, 0.7819], ["O", 0.403, 0.3298, 0.8446], ["O", 0.7302, 0.4809, 0.4806], ["O", 0.1183, 0.62, 0.421], ["O", 0.8262, 0.2297, 0.7165], ["O", 0.1049, 0.6539, 0.9809], ["O", 0.5587, 0.6426, 0.7386], ["O", 0.7728, 0.9667, 0.9497], ["O", 0.933, 0.455, 0.435], ["O", 0.6967, 0.7701, 0.5938], ["O", 0.6057, 0.3114, 0.8688], ["O", 0.6138, 0.9511, 0.5356], ["Ta", 0.5373, 0.7566, 0.6976], ["Ta", 0.3624, 0.3695, 0.9476], ["O", 0.8169, 0.5469, 0.5864], ["O", 0.2082, 0.0187, 0.955], ["O", 0.4336, 0.3768, 0.7589], ["O", 0.6293, 0.7167, 0.5158], ["O", 0.0943, 0.9759, 0.8433], ["O", 0.3776, 0.8708, 0.9819], ["Nb", 0.81, 0.1735, 0.7707], ["O", 0.6599, 0.8168, 0.8137], ["O", 0.8757, 0.3749, 0.9824], ["O", 0.1143, 0.5435, 0.8846]]}, "definitions": "The barrier for holes is the channel's valence edge less the insulator's, and that for electrons is the insulator's conduction edge less the channel's. By our own rule, the glass's valence edge passes over one filled level for every 20 anions, which in oxides usually puts it 0.2 to 0.7 eV under the highest, and with nitrogen can put it further. Its conduction edge passes over up to as many empty levels that are spread over fewer than ten atoms.", "run_times": ["r²SCAN and HSE06 on the channel's crystal in our DFT code (8 atoms): 44 s on 16 vCPUs (Intel Xeon).", "melt, quench and vibrations of the glass with PET-MAD, 6 runs (98 atoms): 1,903 to 2,252 s each on 4 vCPUs (AMD EPYC).", "r²SCAN relaxation of the glass in our DFT code, 6 runs (98 atoms): 242 to 1,054 s each on 16 vCPUs (AMD EPYC, Intel Xeon).", "levels of the glass in our DFT code, once with HSE06 and twice with dielectric-dependent PBE0, 6 runs (98 atoms): 221 to 472 s each on 16 vCPUs (AMD EPYC, Intel Xeon).", "melt and quench of the insulator on the channel with PET-MAD, 10 runs (223 atoms): 529 to 1,405 s each on 16 vCPUs (AMD EPYC, Intel Xeon).", "r²SCAN relaxation of the stack in our DFT code, 10 runs (223 atoms): 254 to 591 s each on 16 vCPUs (AMD EPYC, Intel Xeon)."]}